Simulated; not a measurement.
{"material": "amorphous SiO₂/largely crystalline HfO₂ with an oxide layer of 50% Cs and 50% Nb", "family": "dipole layers between amorphous silica and largely crystalline hafnia", "design": {"dopant": "Cs", "codopant": "Nb", "share": 50}, "added_cations_1e14_per_cm2": {"Cs": 3.63, "Nb": 3.63}, "method": "Learned potentials made this structure. NEP89 quenched the two films, and PET-MAD relaxed them, and then, with every mass set to 25 u, melted the middle of the stack at 5000 K, held it at 3200 K for 4.5 ps, cooled it to 1400 K in 9 ps and then to 100 K, and relaxed it. r²SCAN at 500 eV (PAW, Γ point, dipole correction) then relaxed it for up to 12 steps, towards 0.12 eV/Å. Atoms tagged 0 stayed where the potentials put them, and those tagged 2 moved as one body. The undoped stacks' and crystalline oxides' values were calculated beforehand in the DFT code, with the same PAW files. A threshold shift is the vacuum step of a blank, which is the same stack with a layer of HfO₂, less this stack's.", "check_against_measurements": "This method missed its check: for six elements, differences between mean shifts were 0.32 V off, where 0.25 was allowed and predicting no change gives 0.44. That supports a large change's direction, and not its size. The other quantities are unchecked. No measured shift was compared for Cs. No measured shift was compared for Nb.", "limits": "There is no silicon channel, gate metal or fixed charge, and the layer was put at the interface by hand. The potentials have no explicit long-range electrostatics. PET-MAD's energies favour large dipoles more than r²SCAN's do, so it probably exaggerates differences between layers. The slab's free faces can set its gap. The melt's height is fixed by an assumed volume for each oxide, which the added thickness mostly repeats.", "note": "This is one small glass. Its step scatters from glass to glass by 0.6 to 1.2 V, depending on the layer, so only the mean of many is a prediction. A state's shares are as the DFT code divides it among the atoms, and another division would give other shares.", "zero_of_the_shifts": "The blank only adds HfO₂ to HfO₂, which should shift nothing, yet its vacuum step lies 0.26 ± 0.05 V from that of the stack with no layer, for an unknown cause. So the zero of these shifts is unsure by about that much, and those from the blank were mostly more negative than the measured ones.", "threshold_shift_of_all_cells_V": {"mean": -1.12, "standard_error": 0.103, "cells": 126, "mean_from_the_stack_with_no_layer": -0.86}, "r2SCAN": {"vacuum_step_hafnia_less_silica_eV": 0.408, "slab_gap_eV": 2.898, "highest_filled_state_shares": {"O": 0.95, "Si": 0.0, "Hf": 0.05, "Cs": 0.0, "Nb": 0.0}, "lowest_empty_state_shares": {"O": 0.36, "Si": 0.03, "Hf": 0.0, "Cs": 0.0, "Nb": 0.61}, "threshold_shift_V": -1.384, "largest_force_left_eV_per_angstrom": 0.084, "dopants": {"Cs": {"effective_coordination_number": 6.01, "oxygen_bond_angstrom": 3.153, "share_of_its_oxygens_on_Si": 0.48, "share_of_its_oxygens_on_Hf": 0.57}, "Nb": {"effective_coordination_number": 4.34, "oxygen_bond_angstrom": 1.889, "share_of_its_oxygens_on_Si": 0.22, "share_of_its_oxygens_on_Hf": 0.61}}, "Si_O_Si_bridges": 43, "oxygens_on_one_Si": 10, "O_O_bonds": 0}, "structure_from_the_learned_potentials": {"cell_angstrom": [10.5, 10.5, 30.0], "elements": "O O O O O O Si O Si Si Si O O O O O Si Si Si O O O O O O Si Si Si O O O Si O O O O Si O O O O Si O O O O Si Si O O Si Si O O Si O O O O O Si Si Si Si O O O Si O O O Si O O Hf O O Hf O Hf O O O Hf O Hf O O O O Hf O Hf Hf Hf Hf O O O O O O Hf O O O Hf O Hf O O O O Hf O O Hf Hf O O O Hf O O Hf O Hf O O O Hf Hf O O O Hf Hf O O O O Hf O O Cs Cs O O O Nb Cs O O O O O Cs Nb O Nb O O Nb O", "tags": "10111001101101000101001001100010000101111001000010001111001111100101010121112212222122111221211121121122211112112222121221122112211122122111222111111111111111111111", "positions_angstrom": [[7.912, 2.712, 9.555], [5.072, 6.774, 6.338], [4.896, 6.818, 9.724], [7.734, 5.298, 10.351], [1.073, 7.379, 12.092], [7.881, 7.636, 6.0], [1.552, 8.604, 6.343], [5.332, 9.369, 9.886], [4.042, 5.492, 9.659], [4.148, 9.952, 6.175], [9.328, 9.37, 10.26], [2.84, 5.81, 10.731], [2.979, 3.093, 6.245], [4.717, 10.1, 12.306], [3.766, 5.393, 8.067], [9.77, 1.144, 8.432], [4.413, 2.364, 6.476], [7.931, 2.635, 12.894], [8.202, 1.289, 8.836], [4.792, 4.224, 10.337], [1.189, 4.68, 7.826], [5.832, 3.13, 6.168], [2.974, 8.529, 10.801], [2.469, 7.542, 7.207], [9.342, 5.638, 5.279], [10.09, 7.876, 12.594], [4.087, 9.72, 10.848], [9.357, 4.074, 5.726], [6.7, 7.83, 8.192], [0.802, 9.751, 7.206], [1.016, 6.87, 9.524], [0.252, 5.694, 8.688], [4.373, 0.968, 5.628], [9.897, 6.681, 7.687], [2.63, 5.498, 5.744], [6.838, 7.637, 11.013], [3.447, 0.871, 8.629], [10.039, 8.071, 14.135], [8.989, 7.824, 9.825], [8.967, 3.258, 11.73], [4.196, 5.09, 13.141], [7.42, 2.819, 6.448], [1.883, 1.278, 8.446], [8.738, 2.334, 14.177], [0.444, 3.66, 5.638], [4.423, 2.023, 8.065], [1.805, 4.212, 6.37], [0.62, 0.262, 8.446], [9.532, 9.239, 11.866], [3.784, 10.035, 7.768], [9.432, 7.019, 6.147], [6.34, 7.835, 6.614], [6.872, 1.413, 12.378], [10.036, 4.622, 9.702], [5.998, 7.942, 9.646], [8.611, 7.36, 16.551], [8.34, 2.939, 5.04], [7.462, 1.465, 7.381], [8.432, 6.832, 19.123], [3.538, 0.607, 10.225], [5.407, 0.943, 12.946], [8.197, 6.79, 10.832], [7.53, 6.952, 17.708], [3.541, 6.37, 6.792], [8.438, 3.956, 7.124], [8.12, 10.416, 9.769], [2.795, 9.296, 5.47], [8.67, 3.952, 10.286], [5.598, 9.187, 6.05], [0.311, 9.813, 9.739], [0.24, 7.899, 5.603], [1.986, 7.213, 10.771], [7.793, 3.126, 22.942], [8.936, 1.335, 21.303], [2.352, 6.817, 20.915], [8.972, 8.348, 21.363], [7.792, 10.127, 22.942], [3.954, 1.372, 23.439], [6.416, 1.443, 21.061], [1.289, 6.621, 24.534], [7.836, 1.374, 24.899], [10.321, 6.623, 23.14], [10.32, 3.123, 23.142], [7.778, 2.974, 20.645], [2.584, 4.872, 24.91], [1.289, 3.121, 24.535], [3.741, 10.058, 19.104], [5.01, 3.302, 16.433], [6.346, 8.054, 17.705], [7.836, 4.874, 24.897], [6.543, 3.121, 24.529], [3.779, 8.422, 21.281], [9.206, 4.872, 23.427], [2.884, 3.203, 20.805], [5.513, 4.533, 18.504], [7.739, 10.087, 20.817], [0.143, 1.372, 24.955], [1.216, 8.535, 21.19], [0.504, 9.789, 16.285], [5.397, 1.371, 24.96], [4.012, 3.076, 19.19], [3.012, 8.235, 16.752], [1.289, 10.121, 24.535], [0.142, 4.873, 24.956], [2.543, 6.625, 22.953], [5.602, 6.358, 19.519], [10.456, 7.906, 16.061], [6.49, 4.537, 20.671], [5.239, 1.292, 19.468], [10.319, 10.121, 23.144], [3.884, 5.44, 17.392], [3.587, 1.315, 21.197], [5.067, 10.122, 23.147], [6.543, 6.62, 24.528], [2.584, 1.375, 24.911], [5.396, 8.37, 24.96], [5.156, 8.344, 19.378], [9.206, 1.372, 23.427], [0.995, 3.234, 20.397], [2.541, 3.126, 22.952], [7.794, 6.625, 22.942], [7.319, 6.408, 20.833], [1.263, 6.369, 15.828], [2.584, 8.374, 24.909], [3.956, 8.371, 23.437], [8.948, 9.808, 19.254], [10.242, 8.433, 19.738], [5.396, 4.871, 24.96], [7.835, 8.373, 24.896], [0.694, 7.803, 18.015], [2.535, 10.003, 20.772], [2.083, 9.852, 17.468], [0.142, 8.37, 24.957], [5.067, 3.121, 23.147], [6.459, 8.237, 20.966], [6.543, 10.12, 24.529], [9.207, 8.371, 23.426], [9.022, 4.812, 21.24], [6.274, 10.08, 19.416], [3.102, 7.264, 19.144], [5.068, 6.621, 23.145], [3.954, 4.871, 23.438], [2.541, 10.128, 22.953], [3.431, 5.025, 21.278], [8.342, 0.635, 16.752], [9.246, 4.314, 16.084], [4.383, 2.228, 12.667], [6.828, 3.918, 12.955], [6.94, 5.459, 17.382], [5.1, 3.938, 12.226], [1.244, 3.842, 13.049], [2.819, 1.002, 16.491], [5.451, 0.771, 17.394], [5.418, 0.748, 14.536], [9.077, 6.639, 12.17], [1.079, 5.053, 18.223], [5.319, 7.506, 14.894], [2.37, 6.457, 17.428], [0.486, 6.338, 20.371], [4.57, 1.598, 16.103], [6.574, 2.74, 18.849], [1.165, 10.159, 19.278], [10.433, 4.581, 19.679], [9.066, 3.551, 18.996]]}, "structure_after_r2SCAN": {"cell_angstrom": [10.5, 10.5, 30.0], "elements": "O O O O O O Si O Si Si Si O O O O O Si Si Si O O O O O O Si Si Si O O O Si O O O O Si O O O O Si O O O O Si Si O O Si Si O O Si O O O O O Si Si Si Si O O O Si O O O Si O O Hf O O Hf O Hf O O O Hf O Hf O O O O Hf O Hf Hf Hf Hf O O O O O O Hf O O O Hf O Hf O O O O Hf O O Hf Hf O O O Hf O O Hf O Hf O O O Hf Hf O O O Hf Hf O O O O Hf O O Cs Cs O O O Nb Cs O O O O O Cs Nb O Nb O O Nb O", "tags": "10111001101101000101001001100010000101111001000010001111001111100101010121112212222122111221211121121122211112112222121221122112211122122111222111111111111111111111", "positions_angstrom": [[7.955, 2.731, 9.54], [5.072, 6.774, 6.338], [4.799, 6.936, 9.629], [7.767, 5.342, 10.36], [1.03, 7.395, 12.081], [7.881, 7.636, 6.0], [1.552, 8.604, 6.343], [5.344, 9.417, 9.924], [4.039, 5.549, 9.668], [4.148, 9.952, 6.175], [9.35, 9.41, 10.349], [2.839, 5.868, 10.735], [2.979, 3.093, 6.245], [4.689, 10.18, 12.346], [3.766, 5.393, 8.067], [9.77, 1.144, 8.432], [4.413, 2.364, 6.476], [7.821, 2.763, 12.99], [8.202, 1.289, 8.836], [4.832, 4.322, 10.356], [1.189, 4.68, 7.826], [5.832, 3.13, 6.168], [2.954, 8.582, 10.836], [2.469, 7.542, 7.207], [9.342, 5.638, 5.279], [10.094, 7.906, 12.714], [4.092, 9.763, 10.897], [9.357, 4.074, 5.726], [6.7, 7.83, 8.192], [0.802, 9.751, 7.206], [1.018, 6.884, 9.509], [0.252, 5.694, 8.688], [4.373, 0.968, 5.628], [9.897, 6.681, 7.687], [2.63, 5.498, 5.744], [6.785, 7.616, 11.004], [3.447, 0.871, 8.629], [10.183, 7.967, 14.274], [8.993, 7.87, 9.91], [8.861, 3.323, 11.793], [4.078, 5.129, 13.147], [7.42, 2.819, 6.448], [1.883, 1.278, 8.446], [8.61, 2.464, 14.283], [0.444, 3.66, 5.638], [4.423, 2.023, 8.065], [1.805, 4.212, 6.37], [0.62, 0.262, 8.446], [9.57, 9.284, 11.962], [3.784, 10.035, 7.768], [9.432, 7.019, 6.147], [6.34, 7.835, 6.614], [6.754, 1.55, 12.462], [10.039, 4.622, 9.703], [5.975, 7.98, 9.645], [8.872, 7.139, 16.825], [8.34, 2.939, 5.04], [7.462, 1.465, 7.381], [8.701, 6.678, 19.436], [3.547, 0.624, 10.214], [5.305, 1.029, 13.058], [8.182, 6.826, 10.892], [7.808, 6.782, 18.022], [3.541, 6.37, 6.792], [8.438, 3.956, 7.124], [8.142, 10.447, 9.816], [2.795, 9.296, 5.47], [8.669, 3.973, 10.324], [5.598, 9.187, 6.05], [0.316, 9.835, 9.76], [0.24, 7.899, 5.603], [1.968, 7.258, 10.776], [8.06, 2.999, 23.284], [9.201, 1.214, 21.633], [2.632, 6.691, 21.266], [9.232, 8.186, 21.681], [8.059, 10.0, 23.285], [4.221, 1.245, 23.782], [6.666, 1.305, 21.365], [1.556, 6.494, 24.877], [8.103, 1.247, 25.242], [10.588, 6.496, 23.483], [10.587, 2.996, 23.485], [8.03, 2.837, 21.0], [2.85, 4.745, 25.253], [1.556, 2.994, 24.877], [4.003, 9.918, 19.418], [5.081, 3.224, 16.697], [6.644, 7.91, 18.026], [8.103, 4.746, 25.24], [6.81, 2.994, 24.871], [4.051, 8.294, 21.6], [9.473, 4.745, 23.769], [3.137, 3.071, 21.172], [5.754, 4.432, 18.951], [8.001, 9.967, 21.137], [0.41, 1.245, 25.297], [1.485, 8.404, 21.537], [0.774, 9.609, 16.474], [5.664, 1.244, 25.303], [4.275, 2.974, 19.556], [3.257, 8.091, 17.047], [1.556, 9.994, 24.877], [0.409, 4.746, 25.299], [2.81, 6.498, 23.296], [5.849, 6.268, 19.887], [10.685, 7.747, 16.257], [6.76, 4.433, 20.989], [5.486, 1.171, 19.76], [10.586, 9.994, 23.486], [4.085, 5.342, 17.788], [3.849, 1.178, 21.521], [5.334, 9.994, 23.49], [6.81, 6.493, 24.87], [2.851, 1.248, 25.254], [5.663, 8.243, 25.302], [5.431, 8.248, 19.69], [9.473, 1.245, 23.77], [1.272, 3.138, 20.696], [2.808, 2.999, 23.294], [8.061, 6.498, 23.284], [7.607, 6.32, 21.186], [1.512, 6.26, 16.061], [2.851, 8.247, 25.251], [4.223, 8.244, 23.78], [9.218, 9.662, 19.589], [10.524, 8.292, 20.069], [5.663, 4.744, 25.302], [8.102, 8.246, 25.239], [0.891, 7.703, 18.244], [2.802, 9.868, 21.104], [2.282, 9.688, 17.776], [0.409, 8.243, 25.299], [5.334, 2.994, 23.49], [6.733, 8.153, 21.269], [6.81, 9.993, 24.872], [9.474, 8.244, 23.769], [9.292, 4.713, 21.576], [6.562, 9.98, 19.678], [3.285, 7.167, 19.456], [5.335, 6.494, 23.488], [4.221, 4.744, 23.781], [2.808, 10.001, 23.295], [3.702, 4.896, 21.605], [8.371, 0.125, 17.012], [9.391, 3.892, 16.552], [4.263, 2.278, 12.708], [6.72, 4.053, 13.027], [7.156, 5.304, 17.731], [5.003, 3.968, 12.268], [1.077, 4.449, 13.501], [2.955, 0.918, 16.924], [5.637, 0.709, 17.638], [5.305, 0.832, 14.642], [9.015, 6.724, 12.267], [1.235, 4.946, 18.487], [5.507, 6.755, 15.395], [2.571, 6.355, 17.753], [0.782, 6.211, 20.683], [4.664, 1.525, 16.394], [6.816, 2.629, 19.171], [1.422, 9.988, 19.601], [10.676, 4.467, 19.999], [9.31, 3.403, 19.376]]}, "run_times": ["melt and quench of 2 cells with the learned potential PET-MAD, 64 runs (164 atoms): 2,175 to 7,073 s each on 4 vCPUs (AMD EPYC, Intel Xeon).", "r²SCAN relaxation, 127 runs (164 atoms): 113 to 1,420 s each on 16 vCPUs (AMD EPYC, Intel Xeon).", "HSE06 single point, 4 runs (164 atoms): 481 to 994 s each on 16 vCPUs (AMD EPYC, Intel Xeon)."]}